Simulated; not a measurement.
{"formula": "K4Ce3InS8", "space_group": "R-3m", "property": "relaxed structure and formation energy", "method": {"name": "r²SCAN+rVV10", "program": "dft", "known_error": "On compounds with a large volume per atom in our tests, it missed measured formation enthalpies by 0.06 eV per atom and volumes by 1.7% on average. Its competing phases and elements may have used any of our builds. Put on one zero, their energies agreed within 0.13 meV per atom in nine of ten, but about one magnetic run in fifty ended in another state."}, "notes": ["A learned potential took the relaxation's first steps, and DFT finished it. No distortion of lower symmetry was looked for, except any that an order of spins or orbitals brings, so the crystal may be unstable against one.", "The hull is built from a list of measured and predicted phases of these elements, in the same method. Most of those were relaxed by a learned potential and then loosely by DFT, which in a few left the potential's cell as it was.", "The states at the Fermi level are averaged over about 0.1 eV.", "A label such as K1 counts that element's sites, in the structure's order.", "The formation energy is relative to bcc K, fcc Ce, fcc In and orthorhombic S₈.", "Our list of phases has no other structure of this formula, so none was compared.", "r²SCAN leaves the 4f electron of trivalent Ce at the Fermi level, which can make an insulator a metal. A partly filled 4f shell has several states in r²SCAN, and a calculation can end in one that is up to 0.1 eV per atom above the lowest.", "r²SCAN+rVV10 can give a metal moments that are too large, or that the real one lacks, and can choose the wrong order.", "The moment on Ce is the spin alone, without the orbital moment, which opposes the spin and is usually larger."], "caution": "Some of these results are doubtful; see the notes after them.", "structure": {"cell": {"a": 8.269, "c": 21.849}, "sites": [["K", "3a", 0, 0, 0], ["K", "9e", 0.5, 0, 0], ["Ce", "9d", 0.5, 0, 0.5], ["In", "3b", 0, 0, 0.5], ["S", "6c", 0, 0, 0.2373], ["S", "18h", 0.1732, 0.8268, 0.0979]], "relaxed_in": "r²SCAN+rVV10", "before_relaxation": {"source": "a calculated one from the Alexandria database", "space_group": "R-3m", "cell": {"a": 8.382, "c": 21.944}, "sites": [["K", "3a", 0, 0, 0], ["K", "9e", 0.5, 0, 0], ["Ce", "9d", 0.5, 0, 0.5], ["In", "3b", 0, 0, 0.5], ["S", "6c", 0, 0, 0.2355], ["S", "18h", 0.165, 0.835, 0.0994]]}}, "values": {"formation_energy_eV_per_atom": -1.859, "energy_above_hull_meV_per_atom": 39, "cohesive_energy_eV_per_atom": 4.61, "band_gap_eV": 0.0, "states_at_fermi_level_per_eV_per_atom": 0.31, "unenhanced_sommerfeld_coefficient_mJ_per_K2_per_mol_of_atoms": 0.73, "density_g_per_cm3": 3.65, "volume_Å3_per_atom": 26.95, "magnetic_order": "ferromagnetic", "kind_of_order_is_decided_in_this_method": false, "net_moment_μB_per_formula_unit": 2.9, "dimensions_of_bonding": 3, "is_polar": false, "nearest_neighbours_Å": {"In–S": 2.74, "Ce–S": 2.84, "K–S": 3.17}, "neighbours": {"K1": "6 S at 3.28 Å [KS₆ octahedron, angles 82 to 98°]", "K2": "6 S (4 at 3.17 and 2 at 3.18 Å) [KS₆ octahedron, angles 78 to 102°]", "Ce": "6 S (2 at 2.84 and 4 at 2.86 Å) [CeS₆ octahedron, angles 83 to 97°]", "In": "6 S at 2.74 Å [InS₆ octahedron]", "S1": "3 Ce at 2.84 Å and 3 K at 3.18 Å", "S2": "1 In at 2.74 Å, 2 Ce at 2.86 Å and 3 K (2 at 3.17 and 1 at 3.28 Å)"}, "lowest_mixture_of_other_formulas": [{"formula": "KCeS2", "space_group": "R-3m", "share_of_atoms": 0.75, "formation_energy_eV_per_atom": -2.144, "structure_is_from": "the Materials Project"}, {"formula": "KInS2", "space_group": "C2/c", "share_of_atoms": 0.25, "formation_energy_eV_per_atom": -1.162, "structure_is_from": "the Materials Project"}], "energy_above_that_mixture_meV_per_atom": 39}, "notes_on_the_results": {"notes": ["Another state ties with parallel spins, which are shown by convention.", "Through its 6 S, Ce shares edges with 4 Ce and 2 In. Through its 6 S, In shares edges with 6 Ce. That count leaves out K.", "The magnetic order is undecided, since the lowest states are too close to rank with confidence."]}, "run_times": {"relaxation_and_ground_state": ["The learned potential PET-MAD, first guess at the structure, which DFT may not use (16 atoms): 11 s on 4 vCPUs (AMD EPYC).", "r²SCAN+rVV10 single point (16 atoms, 3×3×3 k-mesh, spin-polarised): 3.0 min on 4 vCPUs (Intel Xeon).", "r²SCAN+rVV10 relaxation (16 atoms, 108 k-points, spin-polarised, 6 steps): 36 s on 16 vCPUs (Intel Xeon).", "r²SCAN+rVV10 single point, 10 runs: from 12 s (16 atoms, 5×5×5 k-mesh, light settings) to 2.9 min (32 atoms, 256 k-points, spin-polarised) on 16 vCPUs, summing to 11 min.", "r²SCAN+rVV10 single point with band energies (16 atoms, 8×8×8 k-mesh, bands at 65 k-points, spin-polarised): 78 s on 16 vCPUs (Intel Xeon).", "Together these used 3.6 vCPU-hours."]}}